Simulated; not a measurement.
{"formula": "BaMg3(CO3)4", "space_group": "R32", "property": "second-order optical susceptibility", "method": {"name": "r²SCAN perturbation theory to third order, for the electrons at low frequency with the ions held", "program": "The DFT code, with our own scripts for the figures over directions", "known_error": "In our tests on 17 crystals with gaps over 1.5 eV in r²SCAN, a main entry was typically 15% from the one measured with infrared light and at worst 3 times it, in NaNO₂, and small entries were far rougher."}, "notes": ["The response has local fields but no excitons, and keeps r²SCAN's own gap, which is about 5.5 eV on its k-mesh, though a mesh can miss the band edges.", "d is half of χ⁽²⁾, in Voigt's notation with x along a and z along c. Symmetry, and Kleinman's at low frequency, gives the entries that aren't listed, and all change sign in the inverted crystal.", "A powder's d is Kurtz and Perry's root mean square over orientations, which ignores phase matching. The largest d is a size, without its sign.", "Miller's ratio is the powder's d over the cube of the mean linear susceptibility.", "The remaining notes are on the crystal's structure and ground state.", "The gap in r²SCAN is typically 20 to 30% too narrow, by our tests."], "caution": "Some of these results are doubtful; see the notes after them.", "values": {"powder_d_pm_per_V": 1.0, "largest_d_with_pump_and_harmonic_polarised_alike_pm_per_V": 1.45, "light_polarised_for_that_d": "along a", "d_pm_per_V": {"d11": 1.45}, "refractive_indices_for_light_polarised": {"across c": 1.688, "along c": 1.532}, "miller_ratio_pm_per_V": 0.209}, "structure": {"cell": {"a": 9.638, "c": 8.128}, "sites": [["Ba", "3a", 0, 0, 0], ["Mg", "9d", 0.5488, 0, 0], ["C", "3b", 0, 0, 0.5], ["C", "9e", 0.4496, 0, 0.5], ["O", "9e", 0.5854, 0, 0.5], ["O", "9e", 0.8659, 0, 0.5], ["O", "18f", 0.0121, 0.2164, 0.2007]], "relaxed_in": "r²SCAN", "starting_structure": "a calculated one from the Alexandria database"}, "ground_state": {"method": "r²SCAN", "program": "dft", "energy_above_hull_meV_per_atom": 36, "magnetic_order": "none"}, "notes_on_the_results": {"notes": ["A polar vibration, at 24 cm⁻¹, is too near zero to tell whether the crystal would distort."]}, "run_times": {"this_property": ["r²SCAN DFPT Raman tensors and χ⁽²⁾ with their ground state (20 atoms, 3×3×3 k-mesh, further k-points of its own for the field's response): 30 s on 16 vCPUs (Intel Xeon)."]}}